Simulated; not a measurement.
{"formula": "Ba3LaNb2O9", "space_group": "P-3m1", "property": "band gap", "method": {"name": "HSE06, without phonons or spin–orbit coupling", "program": "dft", "known_error": "In our tests HSE06 left no gap in two magnets that are measured to have one of about 1 eV or more."}, "notes": ["The calculation keeps the crystal's symmetry, so it could miss a gap that needs orbitals or charges to order, or atoms to pair.", "An atomic sphere holds only a third to three quarters of a 4d or 5d ion's spin.", "The remaining notes are on the crystal's structure and ground state.", "Without a U, r²SCAN can turn an insulating oxide or halide with moments into a metal.", "r²SCAN can give a metal moments that are too large, or that the real one lacks, and can choose the wrong order."], "caution": "Some of these results are doubtful; see the notes after them.", "structure": {"cell": {"a": 5.983, "c": 7.55}, "sites": [["Ba", "1a", 0, 0, 0], ["Ba", "2d", "1/3", "2/3", 0.3076], ["La", "1b", 0, 0, 0.5], ["Nb", "2d", "1/3", "2/3", 0.8409], ["O", "3e", 0.5, 0, 0], ["O", "6i", 0.1772, 0.8228, 0.6954]], "relaxed_in": "r²SCAN", "starting_structure": "a calculated one from the Alexandria database"}, "values": {"band_gap_eV": 0.0, "sizes_of_the_largest_moments_within_atomic_spheres_μB": {"Nb": 0.19}}, "ground_state": {"method": "r²SCAN", "program": "dft", "energy_above_hull_meV_per_atom": 34, "band_gap_eV": 0.0, "magnetic_order": "ferromagnetic", "kind_of_order_is_decided_in_this_method": false}, "notes_on_the_results": {"notes": ["It isn't counted as a half-metal in HSE06: the minority spin has a gap of 4.38 eV, but the Fermi level lies at or beyond its upper edge.", "HSE06's run for the gap ends with other moments than the ground state's: the net moment per formula unit goes from 0.34 to 0.96 μB.", "The remaining notes are on the crystal's structure and ground state.", "The magnetic order is undecided, since the lowest states are too close to rank with confidence.", "The ground state's Fermi level lies about 0.4 eV above a gap of about 3.2 eV, with 1 electron between them for every 15 atoms."]}, "run_times": {"this_property": ["HSE06 single point with band energies (15 atoms, 100 k-points, bands at 5 k-points, spin-polarised): 69 s on 16 vCPUs (AMD EPYC).", "HSE06 single point with band energies (15 atoms, 100 k-points, bands at 5 k-points, spin-polarised): 67 s on 32 vCPUs (AMD EPYC).", "PBEsol+U single point, 2 runs (15 atoms, 18 k-points, spin-polarised): 8 to 9 s each on 4 vCPUs (AMD EPYC).", "PBEsol+U search for the lowest filling of the orbitals (15 atoms, 18 k-points, spin-polarised, light settings): 73 s on 4 vCPUs (AMD EPYC).", "Together these used 60 vCPU-minutes."]}}